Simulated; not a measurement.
{"formula": "ZnNiGeO4", "space_group": "P4_122", "property": "band gap and magnetic moments under pressure", "method": {"name": "r²SCAN+U (U = 2.4 eV on Ni), from cells of slightly less and more volume with the shape and atoms relaxed, at 0 K", "program": "dft", "known_error": "In our tests of r²SCAN on nine mostly stiff crystals without moments, the gap's dE/d ln V was on average 1.0 eV from the measured one and its dE/dP 7 meV per GPa, though a soft crystal's error per GPa can be many times that, and those tests say nothing of a magnet's slopes."}, "notes": ["The remaining notes are on the crystal's structure and ground state.", "In our tests on oxides of divalent Mn or Ni, the gap in r²SCAN with a U was mostly too narrow, by up to 1.8 eV.", "r²SCAN+U can choose the wrong magnetic order, or give one to a crystal that really has none."], "values": {"gap_slope_with_pressure_meV_per_GPa": 27.2, "gap_slope_with_log_volume_eV": -5.26, "least_direct_gap_slope_with_log_volume_eV": -5.33, "log_moment_slope_with_log_volume": 0.01, "hydrostatic_bulk_modulus_GPa": 194}, "structure": {"cell": {"a": 5.892, "c": 8.237}, "sites": [["Zn", "4c", 0.2478, 0.2478, 0.375], ["Ni", "4a", 0, 0.2507, 0], ["Ge", "4b", 0.5, 0.2463, 0], ["O", "8d", 0.033, 0.2677, 0.7501], ["O", "8d", 0.2684, 0.481, 0.9817]], "relaxed_in": "r²SCAN+U (U = 2.4 eV on Ni)", "starting_structure": "a calculated one from the Open Quantum Materials Database"}, "ground_state": {"method": "r²SCAN+U", "program": "dft", "energy_above_hull_meV_per_atom": 0, "band_gap_eV": 2.58, "magnetic_order": "antiferromagnetic"}, "notes_on_the_results": {"notes": ["With 2% less and more volume (steps of 0.02 in ln V), and the shape and atoms relaxed, in the same magnetic order, the pressure changes by +4.05 and −3.70 GPa, which is a bulk modulus of 194 GPa. Each 1% of volume changes a by 0.31% and c by 0.37%.", "The r²SCAN+U gap changes by +106 meV when squeezed and by −105 meV when stretched, so dE/d ln V is −5.26 eV and dE/dP is 27.2 meV per GPa.", "The least direct gap changes by +107 meV when squeezed and by −106 meV when stretched, so its dE/d ln V is −5.33 eV and its dE/dP is 27.5 meV per GPa.", "The integral of the spin density's size, which is 0.29 μB per atom, changes by −0.02% when squeezed and by +0.01% when stretched, so d ln m/d ln V is 0.01."]}, "run_times": {"this_property": ["r²SCAN+U relaxation in a fixed cell, 5 runs (56 atoms, 5×5×5 k-mesh, spin-polarised): from 76 s (2 steps) to 2.5 min (5 steps) on 16 vCPUs (AMD EPYC), summing to 8.3 min.", "r²SCAN+U single point with band energies, 3 runs (56 atoms, 5×5×5 k-mesh, bands at 27 k-points, spin-polarised): 80 s to 1.9 min each on 16 vCPUs (AMD EPYC), summing to 4.6 min.", "Together these used 3.4 vCPU-hours."]}}